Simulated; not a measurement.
{"formula": "Mn2Pd3Cu2", "space_group": "C2/m", "property": "orbital make-up of the electronic states", "method": {"name": "r²SCAN, with Löwdin's projections of the states", "program": "our DFT code", "known_error": "In our tests on 61 crystals, our DFT code and VASP agreed within 0.05 eV on a centre and 1 point on a share nine times in ten, but another choice of orbitals often changes a share by 10 to 60% of itself, and typically moves a centre by 0.1 eV, or by 0.3 for an early metal's d and 0.7 for a metal's p."}, "notes": ["Our DFT code projects the states on free atoms' orbitals, made orthogonal by Löwdin's method, and our own script averages over energy, so counts and shares are approximate.", "A shell's centre is the mean energy of the middle 80% of its filled states, over all its element's atoms, and its marks are the means around their 10% and 90% points. Its count includes its share of the bonds, so a formally empty shell has one too.", "Energies are from the Fermi level, and states are counted down to −12 eV. A shell may have gaps between its marks, so its centre is a mean and needn't be a level. Weight in a distant band can pull a mark far out, and the centre too.", "Densities of states are of both spins, and are converged to about 5%, except beside narrow peaks and in dips. Those at the Fermi level are averaged over about 0.1 eV, so beside a steep edge they take in its tail.", "The remaining notes are on the crystal's structure and ground state.", "r²SCAN can give a metal moments that are too large, or that the real one lacks, and can choose the wrong order."], "caution": "Some of these results are doubtful; see the notes after them.", "values": {"filled_shells": {"Mn 3d": {"electrons_per_atom": 5.4, "centre_eV": -3.36, "lower_mark_eV": -5.0, "upper_mark_eV": -1.5}, "Pd 4d": {"electrons_per_atom": 9.4, "centre_eV": -3.2, "lower_mark_eV": -5.1, "upper_mark_eV": -1.3}, "Cu 3d": {"electrons_per_atom": 9.8, "centre_eV": -2.68, "lower_mark_eV": -4.2, "upper_mark_eV": -1.5}}, "states_at_the_fermi_level_per_eV_per_atom": 0.38, "mean_states_per_eV_per_atom_in_ranges_from_the_fermi_level": {"−1.5 to 0 eV": 0.72, "−0.3 to 0 eV": 0.37, "0 to 0.3 eV": 0.32, "0 to 1.5 eV": 0.42}, "shares_at_the_fermi_level_percent": {"Pd 4d": 25, "Mn 3d": 17, "Cu 3d": 9, "the rest": 49}, "states_at_the_fermi_level_per_eV_per_atom_of_its_element": {"Mn 3d": 0.23, "Pd 4d": 0.23, "Cu 3d": 0.12}}, "structure": {"cell": {"a": 8.299, "b": 3.897, "c": 6.109, "beta": 99.7}, "sites": [["Mn", "4i", 0.2918, 0, 0.847], ["Pd", "2a", 0, 0, 0], ["Pd", "4i", 0.4177, 0, 0.2882], ["Cu", "4i", 0.1376, 0, 0.4339]], "relaxed_in": "r²SCAN", "starting_structure": "a calculated one from the Alexandria database"}, "ground_state": {"method": "r²SCAN", "program": "our DFT code", "energy_above_hull_meV_per_atom": 48, "magnetic_order": "antiferromagnetic"}, "notes_on_the_results": {"notes": ["Within 1.5 eV of the Fermi level the density of states, per eV and atom and averaged over about 0.1 eV, is highest (1.58) at the lower end of that range. Within 1.5 eV of the Fermi level it is lowest (0.24) at −0.40 eV.", "The rest of the states lies in shells that aren't named, such as most elements' outer s, or in no orbital, as between the atoms. At the Fermi level it is so large that the named shells are a poor description. Most metals' empty p shells aren't projected on, so their neighbours' counts and shares take in part of that weight."]}, "run_times": {"this_property": ["Our DFT code, r²SCAN single point with density of states (14 atoms, 270 k-points, 1,496-point k-mesh for the density of states, spin-polarised): 73 s on 16 vCPUs (AMD EPYC)."]}}